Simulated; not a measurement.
{"material": "amorphous SiO₂/largely crystalline HfO₂ with an oxide layer of 50% Ga and 50% Li", "family": "dipole layers between amorphous silica and largely crystalline hafnia", "design": {"dopant": "Li", "codopant": "Ga", "share": 50}, "added_cations_1e14_per_cm2": {"Ga": 3.63, "Li": 3.63}, "method": "Learned potentials made this structure. NEP89 quenched the two films, and PET-MAD relaxed them, and then, with every mass set to 25 u, melted the middle of the stack at 5000 K, held it at 3200 K for 4.5 ps, cooled it to 1400 K in 9 ps and then to 100 K, and relaxed it. r²SCAN at 500 eV (PAW, Γ point, dipole correction) then relaxed it for up to 12 steps, towards 0.12 eV/Å. Atoms tagged 0 stayed where the potentials put them, and those tagged 2 moved as one body. The undoped stacks' and crystalline oxides' values were calculated beforehand in the DFT code, with the same PAW files. A threshold shift is the vacuum step of a blank, which is the same stack with a layer of HfO₂, less this stack's.", "check_against_measurements": "This method missed its check: for six elements, differences between mean shifts were 0.32 V off, where 0.25 was allowed and predicting no change gives 0.44. That supports a large change's direction, and not its size. The other quantities are unchecked. No measured shift was compared for Ga. No measured shift was compared for Li.", "limits": "There is no silicon channel, gate metal or fixed charge, and the layer was put at the interface by hand. The potentials have no explicit long-range electrostatics. PET-MAD's energies favour large dipoles more than r²SCAN's do, so it probably exaggerates differences between layers. The slab's free faces can set its gap. The melt's height is fixed by an assumed volume for each oxide, which the added thickness mostly repeats.", "note": "This is one small glass. Its step scatters from glass to glass by 0.6 to 1.2 V, depending on the layer, so only the mean of many is a prediction. A state's shares are as the DFT code divides it among the atoms, and another division would give other shares.", "zero_of_the_shifts": "The blank only adds HfO₂ to HfO₂, which should shift nothing, yet its vacuum step lies 0.26 ± 0.05 V from that of the stack with no layer, for an unknown cause. So the zero of these shifts is unsure by about that much, and those from the blank were mostly more negative than the measured ones.", "threshold_shift_of_all_cells_V": {"mean": -0.603, "standard_error": 0.082, "cells": 127, "mean_from_the_stack_with_no_layer": -0.336}, "r2SCAN": {"vacuum_step_hafnia_less_silica_eV": -2.033, "slab_gap_eV": 3.041, "highest_filled_state_shares": {"O": 0.93, "Si": 0.04, "Hf": 0.0, "Ga": 0.0, "Li": 0.02}, "lowest_empty_state_shares": {"O": 0.43, "Si": 0.03, "Hf": 0.02, "Ga": 0.51, "Li": 0.02}, "threshold_shift_V": 0.208, "largest_force_left_eV_per_angstrom": 0.135, "dopants": {"Ga": {"effective_coordination_number": 3.73, "oxygen_bond_angstrom": 1.83, "share_of_its_oxygens_on_Si": 0.5, "share_of_its_oxygens_on_Hf": 0.5}, "Li": {"effective_coordination_number": 3.1, "oxygen_bond_angstrom": 2.026, "share_of_its_oxygens_on_Si": 0.62, "share_of_its_oxygens_on_Hf": 0.44}}, "Si_O_Si_bridges": 43, "oxygens_on_one_Si": 10, "O_O_bonds": 0}, "structure_from_the_learned_potentials": {"cell_angstrom": [10.5, 10.5, 28.0], "elements": "O Si O O O O O O Si Si O O O Si O O O Si O O Si O O O Si Si O Si Si Si Si O O O O O O Si Si O Si O Si O O O O O Si Si O O O Si O O O Si O O Si O Si O O Si Si O O O O O Hf O O O Hf O O O O O O O O O Hf O Hf O O O O O O O Hf O O O O O Hf O Hf O O O Hf O Hf Hf Hf O O O Hf O Hf Hf O O O Hf Hf O Hf O Hf O O Hf O O O Hf O Hf Hf Hf O Hf O O Ga O O O Li Li Ga Li Ga O Li O O O Ga O", "tags": "1100001100011111010100011011000110001000100101011100010010010101011010002121112222112222121221221112211112122222121211112112212221221111121221111111111111111111", "positions_angstrom": [[0.625, 3.469, 13.067], [0.789, 1.119, 9.365], [7.84, 9.416, 5.715], [8.157, 5.403, 7.504], [1.144, 0.239, 5.961], [3.814, 4.537, 5.702], [6.687, 8.386, 10.082], [6.86, 0.792, 9.714], [5.002, 1.686, 6.237], [2.759, 5.348, 6.664], [5.724, 2.92, 5.491], [5.985, 3.224, 15.636], [4.794, 9.95, 10.391], [4.583, 10.172, 11.993], [8.639, 4.453, 12.529], [7.761, 6.198, 10.777], [7.448, 3.324, 9.012], [9.066, 5.415, 11.312], [1.737, 1.59, 8.083], [3.105, 9.592, 12.298], [8.158, 5.497, 5.876], [0.932, 2.723, 5.763], [3.029, 6.828, 6.083], [9.478, 4.728, 9.885], [9.829, 8.134, 11.783], [9.995, 9.21, 8.767], [9.747, 8.597, 10.209], [1.292, 2.537, 11.968], [6.322, 9.556, 6.281], [4.019, 7.942, 6.699], [8.679, 4.283, 8.554], [5.333, 5.9, 10.029], [8.598, 8.422, 12.693], [1.177, 5.092, 6.563], [6.14, 9.698, 7.898], [0.122, 8.522, 5.718], [4.58, 1.316, 17.056], [4.744, 5.787, 8.561], [5.435, 4.437, 5.946], [9.903, 0.354, 8.816], [6.386, 6.948, 10.764], [5.652, 0.36, 5.62], [0.051, 3.935, 6.341], [1.452, 1.025, 12.675], [9.838, 3.474, 7.736], [5.105, 2.792, 10.143], [8.956, 8.503, 7.754], [1.585, 10.486, 10.268], [1.647, 10.106, 11.846], [6.254, 2.218, 9.146], [4.578, 7.365, 8.135], [5.369, 8.294, 5.867], [9.338, 4.465, 5.387], [4.921, 1.984, 15.564], [8.583, 6.984, 5.476], [2.973, 9.179, 6.608], [0.547, 2.28, 10.502], [1.333, 9.26, 6.565], [5.412, 1.902, 7.782], [2.796, 3.074, 11.56], [9.041, 8.372, 6.132], [5.736, 6.96, 12.257], [1.845, 1.586, 6.464], [6.714, 2.801, 18.519], [5.596, 4.886, 7.508], [4.387, 2.756, 11.597], [6.151, 9.815, 9.507], [3.397, 1.702, 6.054], [0.658, 8.948, 12.34], [3.217, 5.222, 8.247], [0.969, 8.95, 8.122], [6.674, 5.241, 5.247], [6.479, 7.798, 22.327], [9.294, 7.857, 16.925], [10.435, 6.059, 22.7], [4.266, 4.534, 17.142], [8.1, 9.59, 17.217], [9.385, 2.417, 18.994], [2.377, 9.555, 22.747], [5.182, 9.546, 22.696], [2.696, 4.3, 20.923], [10.476, 4.311, 20.737], [4.137, 9.677, 18.911], [7.071, 0.834, 17.137], [2.378, 6.049, 22.741], [7.952, 0.801, 20.936], [6.478, 0.798, 22.323], [7.624, 9.551, 22.753], [0.165, 4.305, 18.658], [10.482, 0.802, 20.74], [5.146, 3.846, 12.524], [10.428, 2.562, 22.691], [2.701, 0.8, 20.932], [4.089, 5.709, 14.516], [5.232, 7.792, 20.738], [7.954, 7.805, 20.942], [2.859, 9.375, 17.259], [6.596, 6.088, 18.257], [6.657, 9.39, 18.657], [5.225, 4.297, 20.731], [2.372, 2.554, 22.742], [8.764, 2.824, 15.11], [5.685, 0.885, 18.644], [6.87, 5.828, 15.501], [2.815, 2.604, 17.411], [10.484, 7.816, 20.747], [4.134, 7.647, 17.191], [7.948, 4.306, 20.93], [3.816, 6.049, 21.214], [7.619, 2.551, 22.742], [9.066, 6.055, 21.226], [1.228, 4.303, 22.32], [2.751, 6.061, 17.523], [5.231, 0.794, 20.736], [1.57, 7.668, 16.877], [5.181, 6.042, 22.692], [5.462, 7.744, 18.653], [5.568, 9.442, 13.036], [0.112, 7.777, 18.61], [8.454, 6.001, 16.568], [5.177, 2.55, 22.689], [1.356, 9.426, 18.771], [3.631, 9.772, 15.454], [1.234, 7.805, 22.33], [1.228, 0.804, 22.325], [4.091, 6.056, 19.162], [3.817, 9.55, 21.219], [7.624, 6.048, 22.751], [9.061, 2.555, 21.217], [9.103, 4.277, 17.344], [10.434, 9.563, 22.711], [3.812, 2.551, 21.212], [4.123, 2.629, 19.089], [1.66, 4.341, 17.111], [9.324, 9.502, 19.052], [8.389, 2.371, 17.045], [1.354, 2.553, 18.859], [6.474, 4.299, 22.319], [0.337, 0.733, 18.619], [9.07, 9.555, 21.231], [2.702, 7.803, 20.935], [5.551, 4.378, 18.73], [1.921, 0.78, 17.15], [9.384, 6.112, 19.065], [5.394, 9.688, 14.88], [4.581, 1.284, 12.243], [9.768, 5.651, 15.112], [1.381, 6.088, 18.948], [7.122, 2.414, 14.166], [2.558, 0.834, 14.504], [5.312, 4.943, 15.594], [6.998, 8.179, 13.305], [9.656, 4.096, 14.022], [10.191, 6.516, 11.74], [0.304, 7.219, 15.227], [9.572, 0.646, 17.003], [5.776, 0.991, 14.67], [6.798, 8.927, 15.816], [4.876, 5.559, 12.931], [3.387, 2.437, 15.303]]}, "structure_after_r2SCAN": {"cell_angstrom": [10.5, 10.5, 28.0], "elements": "O Si O O O O O O Si Si O O O Si O O O Si O O Si O O O Si Si O Si Si Si Si O O O O O O Si Si O Si O Si O O O O O Si Si O O O Si O O O Si O O Si O Si O O Si Si O O O O O Hf O O O Hf O O O O O O O O O Hf O Hf O O O O O O O Hf O O O O O Hf O Hf O O O Hf O Hf Hf Hf O O O Hf O Hf Hf O O O Hf Hf O Hf O Hf O O Hf O O O Hf O Hf Hf Hf O Hf O O Ga O O O Li Li Ga Li Ga O Li O O O Ga O", "tags": "1100001100011111010100011011000110001000100101011100010010010101011010002121112222112222121221221112211112122222121211112112212221221111121221111111111111111111", "positions_angstrom": [[0.913, 3.824, 12.744], [0.76, 1.137, 9.334], [7.84, 9.416, 5.715], [8.157, 5.403, 7.504], [1.144, 0.239, 5.961], [3.814, 4.537, 5.702], [6.608, 8.47, 10.103], [6.927, 0.809, 9.681], [5.002, 1.686, 6.237], [2.759, 5.348, 6.664], [5.724, 2.92, 5.491], [6.457, 4.036, 14.721], [4.751, 10.167, 10.316], [4.625, 10.372, 11.934], [8.788, 4.615, 12.468], [7.766, 6.376, 10.825], [7.448, 3.324, 9.012], [9.096, 5.582, 11.226], [1.737, 1.59, 8.083], [3.171, 9.73, 12.302], [8.158, 5.497, 5.876], [0.932, 2.723, 5.763], [3.029, 6.828, 6.083], [9.465, 4.845, 9.836], [9.882, 8.25, 11.802], [9.995, 9.21, 8.767], [9.739, 8.697, 10.244], [1.292, 2.662, 11.734], [6.322, 9.556, 6.281], [4.019, 7.942, 6.699], [8.679, 4.283, 8.554], [5.367, 5.926, 10.015], [8.73, 8.525, 12.81], [1.177, 5.092, 6.563], [6.14, 9.698, 7.898], [0.122, 8.522, 5.718], [5.356, 2.199, 16.502], [4.744, 5.787, 8.561], [5.435, 4.437, 5.946], [9.903, 0.354, 8.816], [6.338, 7.03, 10.766], [5.652, 0.36, 5.62], [0.051, 3.935, 6.341], [1.475, 1.22, 12.59], [9.838, 3.474, 7.736], [5.214, 2.836, 10.14], [8.956, 8.503, 7.754], [1.586, 10.55, 10.271], [1.706, 10.251, 11.857], [6.287, 2.21, 9.117], [4.578, 7.365, 8.135], [5.369, 8.294, 5.867], [9.338, 4.465, 5.387], [5.526, 2.71, 14.918], [8.583, 6.984, 5.476], [2.973, 9.179, 6.608], [0.368, 2.302, 10.417], [1.333, 9.26, 6.565], [5.412, 1.902, 7.782], [2.722, 3.02, 11.033], [9.041, 8.372, 6.132], [5.651, 7.087, 12.237], [1.845, 1.586, 6.464], [7.43, 3.57, 18.003], [5.596, 4.886, 7.508], [4.271, 2.89, 11.426], [6.129, 9.886, 9.491], [3.397, 1.702, 6.054], [0.743, 9.049, 12.385], [3.217, 5.222, 8.247], [0.969, 8.95, 8.122], [6.674, 5.241, 5.247], [7.235, 8.535, 21.837], [9.941, 8.563, 16.438], [11.191, 6.797, 22.211], [5.01, 5.163, 16.718], [8.792, 10.313, 16.86], [10.139, 3.16, 18.577], [3.133, 10.293, 22.258], [5.938, 10.284, 22.207], [3.451, 5.038, 20.434], [11.232, 5.048, 20.247], [4.882, 10.42, 18.369], [7.773, 1.532, 16.703], [3.134, 6.787, 22.252], [8.707, 1.538, 20.446], [7.233, 1.536, 21.834], [8.379, 10.289, 22.264], [0.916, 5.047, 18.156], [11.238, 1.54, 20.25], [4.706, 4.164, 12.313], [11.183, 3.3, 22.201], [3.457, 1.538, 20.443], [4.301, 6.352, 14.549], [5.988, 8.53, 20.249], [8.71, 8.543, 20.453], [3.52, 10.057, 16.792], [7.338, 6.833, 17.741], [7.404, 10.147, 18.339], [5.981, 5.034, 20.241], [3.127, 3.292, 22.253], [9.316, 3.438, 14.845], [6.343, 1.632, 18.138], [7.433, 6.68, 15.023], [3.538, 3.321, 16.908], [11.24, 8.554, 20.258], [4.816, 8.373, 16.679], [8.704, 5.044, 20.441], [4.572, 6.787, 20.724], [8.374, 3.289, 22.252], [9.822, 6.793, 20.737], [1.984, 5.041, 21.831], [3.465, 6.767, 16.888], [5.987, 1.531, 20.246], [2.237, 8.405, 16.377], [5.936, 6.78, 22.203], [6.182, 8.527, 18.105], [5.81, 9.753, 12.819], [0.846, 8.484, 18.101], [9.056, 6.741, 16.155], [5.932, 3.288, 22.2], [2.079, 10.131, 18.337], [4.263, 10.573, 15.045], [1.989, 8.543, 21.841], [1.984, 1.542, 21.835], [4.833, 6.806, 18.641], [4.573, 10.288, 20.729], [8.379, 6.786, 22.262], [9.817, 3.293, 20.727], [9.792, 5.026, 16.913], [11.189, 10.301, 22.222], [4.568, 3.288, 20.723], [4.862, 3.313, 18.623], [2.361, 5.033, 16.582], [10.057, 10.2, 18.587], [9.102, 3.056, 16.74], [2.088, 3.302, 18.378], [7.229, 5.037, 21.829], [1.103, 1.455, 18.161], [9.826, 10.293, 20.741], [3.458, 8.54, 20.446], [6.28, 5.147, 18.269], [2.648, 1.487, 16.736], [10.11, 6.864, 18.59], [6.049, 10.382, 14.541], [4.428, 1.485, 12.253], [10.306, 6.314, 14.647], [2.118, 6.804, 18.374], [7.845, 3.222, 13.594], [3.185, 1.434, 14.068], [5.943, 5.715, 15.168], [7.152, 8.051, 13.453], [10.137, 4.681, 13.762], [10.266, 6.641, 11.651], [0.66, 8.053, 14.458], [10.29, 1.341, 16.609], [6.431, 1.645, 14.134], [7.263, 9.559, 15.682], [4.544, 5.819, 12.85], [3.941, 3.076, 14.799]]}, "run_times": ["melt and quench of 2 cells with the learned potential PET-MAD, 64 runs (160 atoms): 3,092 to 6,317 s each on 4 vCPUs (AMD EPYC, Intel Xeon).", "r²SCAN relaxation, 128 runs (160 atoms): 94 to 675 s each on 16 vCPUs (AMD EPYC, Intel Xeon).", "HSE06 single point, 4 runs (160 atoms): 408 to 799 s each on 16 vCPUs (AMD EPYC, Intel Xeon)."]}